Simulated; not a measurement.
{"formula": "Ag2ZrF6", "space_group": "C2/c", "property": "refractive index and optical absorption", "method": {"name": "r²SCAN by independent particles, moved to HSE06's gap, without excitons, local fields, phonons or spin–orbit coupling", "program": "dft", "known_error": "In our tests on 54 crystals with direct gaps over 1.2 eV, it missed the refractive index measured below the gap by 3% on average, while Abbe numbers were about a quarter too high, and absorption near the edge was often only half the measured."}, "notes": ["The onsets rest on HSE06's gap, which is too narrow in such halides, and leave out excitons, which lower a real edge and so take back part of that error. In our tests on five, that gap lay from 1.5 eV under the measured edge of absorption to 0.3 above it.", "The remaining notes are on the crystal's structure and ground state.", "r²SCAN puts Cu's and Ag's filled d levels too high, so such a compound's gap is typically 1 to 2 eV too narrow, and can close."], "caution": "Some of these results are doubtful; see the notes after them.", "structure": {"cell": {"a": 6.363, "b": 10.996, "c": 6.768, "beta": 94.29}, "sites": [["Ag", "8f", 0.0105, 0.1618, 0.0085], ["Zr", "4e", 0, 0.5489, 0.25], ["F", "8f", 0.0436, 0.3969, 0.0535], ["F", "8f", 0.1964, 0.2995, 0.7255], ["F", "8f", 0.1986, 0.0118, 0.6766]], "relaxed_in": "r²SCAN", "starting_structure": "a guess, made by putting other elements into another crystal's structure, and relaxing or resizing it with learned potentials"}, "values": {"refractive_index_at_long_wavelengths": 1.68, "electronic_permittivity": 2.81, "refractive_index_at_589_nm": 1.69, "refractive_index_at_589_nm_by_polarisation": {"at 25° from c": 1.68, "along b": 1.69, "at 29° from a": 1.72}, "birefringence_at_long_wavelengths": 0.038, "birefringence_at_589_nm": 0.041, "abbe_number": 56, "onset_of_direct_absorption_at_1_per_μm_eV": 5.06, "onset_above_band_gap_eV": 0.82, "onset_of_direct_absorption_at_10_per_μm_eV": 6.34, "direct_absorption_at_589_nm_per_μm": 0, "efficiency_of_an_ideal_solar_cell_0.5_μm_thick_by_direct_absorption_percent": 0.0}, "ground_state": {"method": "r²SCAN", "program": "dft", "energy_above_hull_meV_per_atom": 0, "magnetic_order": "none"}, "notes_on_the_results": {"notes": ["Every transition is moved up by 1.53 eV, which makes the least direct gap 4.30 eV, as in HSE06. The band gap in HSE06 is 4.25 eV, and without phonons nothing is absorbed between the two.", "The transition across r²SCAN's least direct gap, at Γ, is forbidden or nearly so: its Kane energy 2|p|²/m is under 0.01 eV. The first transition at that point whose mean Kane energy is 1 eV or more lies 2.83 eV higher.", "Direct absorption that is under 1 per μm, but can still matter in a thick piece, begins at the least direct gap of 4.30 eV.", "Some polarisation reaches 1 per μm at 4.96 eV, and at 5.13 eV all of them do, a spread of 0.17 eV. The first polarisation lies at 45° from a and the last at 34° from c, 83° apart.", "Up to 11 eV, the mean ε₂, smoothed by 0.1 eV, has a peak of 1.9 at 9.1 eV.", "Spin–orbit coupling, which is left out, narrows the band gap by 0.08 eV, and may move the onsets by as much.", "The remaining notes are on the crystal's structure and ground state.", "Learned potentials relaxed some other structures of this formula and put them higher, and DFT didn't calculate them, so one may still be lower."]}, "run_times": {"this_property": ["HSE06 single point with band energies (18 atoms, 45 k-points, bands at 7 k-points): 32 s on 16 vCPUs (AMD EPYC).", "r²SCAN single point with independent-particle optics (18 atoms, 81 k-points, 154 bands, k·p interpolation between the k-points): 75 s on 4 vCPUs (AMD EPYC).", "r²SCAN single point with independent-particle optics (18 atoms, 81 k-points, 1 k-point for the optics, 38 empty bands): 27 s on 4 vCPUs (AMD EPYC).", "Together these used 15 vCPU-minutes."]}}